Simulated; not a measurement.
{"formula": "HfPd6Ga", "space_group": "P4/mmm", "property": "optical response and colour of a metal", "method": {"name": "r²SCAN", "program": "dft", "known_error": "In our tests on 21 metals, its reflectance near 633 nm missed the measured one by 4 percentage points in the median, but by 19 to 28 in copper, TiN and AuAl₂, and in an earlier test by 38 in VN."}, "notes": ["The spectrum is that of independent particles, without local fields or spin–orbit coupling. The free electrons' damping isn't calculated, but taken as 0.1 eV. The transitions between bands are smeared by 0.1 eV, and their lifetimes, which would smooth peaks and dips, are left out.", "A reflectance is a flat surface's at normal incidence, and the colour is that of its mirror reflection in daylight. They and ε are means over polarisations. The film is free-standing and has that mean ε, and the sunlight is AM1.5G. The sphere is far smaller than the wavelength, and a value for a range is a mean over photon energy.", "The lowest plasmon is taken as the first energy at which ε₁ rises through zero with an ε₂ under 2, or under 5 if that zero is sharp. The strongest peak of energy loss can lie far higher. Over 8 eV ε₁ often grazes zero, so the plasmon can be many eV wide, and another zero could have counted. Its energy hasn't been tested against measurement."], "caution": "The crystal's structure or ground state is in some doubt; see the notes after the results.", "structure": {"cell": {"a": 5.588, "c": 3.912}, "sites": [["Hf", "1a", 0, 0, 0], ["Pd", "2f", 0, 0.5, 0], ["Pd", "4k", 0.2516, 0.2516, 0.5], ["Ga", "1c", 0.5, 0.5, 0]], "relaxed_in": "r²SCAN", "starting_structure": "a calculated one from the Alexandria database"}, "values": {"unscreened_plasma_energy_of_free_electrons_eV": 3.78, "least_unscreened_plasma_energy_over_polarisations_eV": 3.7, "polarisation_of_plasmon_and_onset": "none, as they are those of the mean ε", "lowest_plasmon_eV": 9.98, "interband_onset_eV": null, "reflectance_percent": {"450 nm": 62, "550 nm": 57, "633 nm": 59, "650 nm": 58}, "permittivity_at_633_nm": {"ε1": 7.6, "ε2": 34}, "interband_ε2": {"0.5 eV": 16, "0.75 eV": 21, "1 eV": 24, "1.25 eV": 26, "1.5 eV": 30, "2 eV": 33, "3 eV": 18, "5 eV": 7.1}, "colour_CIELAB": {"L*": 81, "a*": 2, "b*": -3, "C*": 3}, "sunlight_absorbed_by_an_opaque_piece_percent": 43, "daylight_through_a_10_nm_film_percent": 14, "width_of_hyperbolic_range_eV": 0.0, "absorption_of_a_small_sphere_in_water_um2_per_um3": {"400 to 700 nm": 9.9, "700 to 1350 nm": 3.3}, "mean_interband_ε2_from_800_to_2500_nm": 24}, "ground_state": {"method": "r²SCAN", "program": "dft", "energy_above_hull_meV_per_atom": 17, "magnetic_order": "none"}, "notes_on_the_results": {"notes": ["The free electrons' plasma energy is 3.78 eV (3.7 across c and 3.9 along c). The mean ε₁ first rises through zero at 0.59 eV, but with an ε₂ of 25 that is too damped to count as a plasmon. The lowest zero that is sharp, or has little loss, is the plasmon at 9.98 eV.", "Up to 8 eV, the mean ε₂ of the transitions between bands has a local peak of 34 at 1.9 eV. It is already over 1 at 0.3 eV, the lowest energy that is looked at, so no onset is given. A clear window, in which it stays under 1 just above the plasmon, is looked for only where the plasmon lies under 5 eV.", "At 633 nm, depending on the polarisation, it reflects 61% across c and 54% along c, a contrast of 7 points.", "The absorption of a small sphere of it in water has no strong, clear peak between 0.5 and 5 eV, but rises to 70 μm² per μm³ by 5 eV. The sphere's plasmon needs ε₁ near −3.5 and a small ε₂.", "From 2.45 eV to 2.79 eV, ε₁ is negative for one polarisation and positive for another. But to count as hyperbolic it has to be larger in size than ε₂ in both, and no such range is 0.05 eV wide. Within that stretch it comes nearest at 2.68 eV, where ε is −8.4 + 27i across c and 3.6 + 23i along c.", "The remaining notes are on the crystal's structure and ground state.", "Another structure of this formula, one built by analogy with a form of HfPt₆Ga, in space group P4/mmm too but with its atoms arranged differently, lies 16 meV per atom below the crystal."]}, "run_times": {"this_property": ["r²SCAN single point with independent-particle optics (8 atoms, 504 k-points, 252-point k-mesh for the optics, 147 bands, k·p interpolation between the k-points): 2.7 min on 4 vCPUs (AMD EPYC)."]}}